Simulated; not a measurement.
{"formula": "SrCaZn2Bi4", "space_group": "I4mm", "property": "electric field gradients and quadrupole couplings", "method": {"name": "r²SCAN+rVV10", "program": "dft", "known_error": "In our tests on 74 crystals, 83 quadrupole couplings of various elements lay typically 10% from the measured ones, and within 25% four times in five, though small ones can be far off."}, "notes": ["The gradients are for atoms at rest. Vzz is the tensor's principal value of largest size. A coupling is the size of eQVzz/h, for the isotope's tabulated quadrupole moment Q (Stone, IAEA, INDC(NDS)-0833, 2021, and for Bi arXiv:2503.19488). A site's number counts its element's sites in the structure's order. The gradients are calculated with harder PAW data than usual, which can change the gradients at elements other than Bi by about a tenth.", "Spin–orbit coupling is left out, which can move the gradients at and beside Bi. In our tests it moved some heavy elements' by next to nothing, and Bi's in Bi₂Se₃ by over half."], "caution": "Some of these results are doubtful; see the notes after them.", "values": {"sites": {"Sr": {"Vzz_1e21_V_per_m2": 0.91, "asymmetry": 0.0, "isotope": "87Sr", "quadrupole_coupling_size_MHz": 6.7, "highest_NQR_line_MHz": 1.12}, "Ca": {"Vzz_1e21_V_per_m2": 0.36, "asymmetry": 0.0, "isotope": "43Ca", "quadrupole_coupling_size_MHz": 0.356, "highest_NQR_line_MHz": 0.076}, "Zn": {"Vzz_1e21_V_per_m2": -1.48, "asymmetry": 0.12, "isotope": "67Zn", "quadrupole_coupling_size_MHz": 4.38, "highest_NQR_line_MHz": 1.31}, "Bi1": {"Vzz_1e21_V_per_m2": 10.1, "asymmetry": 0.0, "Vzz_axis": "along c", "isotope": "209Bi", "quadrupole_coupling_size_MHz": 103, "highest_NQR_line_MHz": 17.1}, "Bi2": {"Vzz_1e21_V_per_m2": 10.7, "asymmetry": 0.0, "Vzz_axis": "along c", "isotope": "209Bi", "quadrupole_coupling_size_MHz": 109, "highest_NQR_line_MHz": 18.2}, "Bi3": {"Vzz_1e21_V_per_m2": -95.5, "asymmetry": 0.28, "Vzz_axis": "along c", "isotope": "209Bi", "quadrupole_coupling_size_MHz": 974, "highest_NQR_line_MHz": 161}}}, "structure": {"cell": {"a": 4.503, "c": 22.249}, "sites": [["Sr", "2a", 0, 0, 0], ["Ca", "2a", 0, 0, 0.2373], ["Zn", "4b", 0, 0.5, 0.3651], ["Bi", "2a", 0, 0, 0.4435], ["Bi", "2a", 0, 0, 0.7859], ["Bi", "4b", 0, 0.5, 0.1226]], "relaxed_in": "r²SCAN+rVV10", "starting_structure": "a calculated one from the Open Quantum Materials Database"}, "ground_state": {"method": "r²SCAN+rVV10", "program": "dft", "energy_above_hull_meV_per_atom": 33, "magnetic_order": "none"}, "notes_on_the_results": {"notes": ["By Löwdin's projections, Bi1's p orbital along the axis of Vzz holds 1.40 electrons, and the two across it 1.39 each on average; Bi2's p orbital along the axis of Vzz holds 1.39 electrons, and the two across it 1.42 each on average; Bi3's p orbital along the axis of Vzz holds 1.47 electrons, and the two across it 0.97 each on average. These counts move charge from anions to cations, so they compare only between sites with like neighbours, and to about 0.03 electron. In our tests such counts followed large changes of a gradient, but not always those of about 10%.", "At Sr, Ca and Zn, a coarser mesh of k-points may change the gradient by up to a quarter, or by 0.04 × 10²¹ V/m² where it is small."]}, "run_times": {"this_property": ["r²SCAN+rVV10 single point with electric field gradients, 2 runs (8 atoms, 800 eV cutoff): 46 s (800 k-points) and 68 s (1,944 k-points) on 16 vCPUs (AMD EPYC).", "r²SCAN+rVV10 single point (8 atoms, 512 k-points): 57 s on 4 vCPUs (AMD EPYC).", "Together these used 34 vCPU-minutes."]}}